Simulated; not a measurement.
{"formula": "Rb3Bi2UTe6", "space_group": "C2/m", "property": "altermagnetism and spin splitting", "method": {"name": "r²SCAN+rVV10", "program": "dft", "known_error": "Its classing of a given order agreed with a second analysis for all 137 antiferromagnets in our tests, so it is as sure as the calculated order and structure."}, "notes": ["These values belong to the calculated collinear order, which may well not be the real one, and another order would have others.", "The values leave out spin–orbit coupling.", "The remaining notes are on the crystal's structure and ground state.", "A partly filled 5f shell has several states in r²SCAN, and a calculation can end in one that is up to 0.1 eV per atom above the lowest, with another gap and another ranking of the magnetic orders.", "The moments on uranium are the spins alone, without the orbital moment, which opposes the spin and is usually as large or larger. The real moments on uranium, and their order, may be quite different, or they may vanish.", "With moments on an open 5f shell, the gap in r²SCAN+rVV10 was typically one to two thirds of HSE06's in our tests, both without spin–orbit coupling, which may narrow them.", "With spin–orbit coupling a gap in r²SCAN+rVV10 is usually too narrow, so it needn't be nearer the real one than the gap without.", "r²SCAN+rVV10 can choose the wrong magnetic order, or give one to a crystal that really has none."], "values": {"is_altermagnet": false, "largest_spin_moment_within_a_sphere_μB": 2.82}, "structure": {"cell": {"a": 7.967, "b": 13.799, "c": 8.847, "beta": 107.47}, "sites": [["Rb", "2a", 0, 0, 0], ["Rb", "4g", 0, 0.3334, 0], ["Bi", "4h", 0, 0.1667, 0.5], ["U", "2d", 0, 0.5, 0.5], ["Te", "4i", 0.2326, 0, 0.7056], ["Te", "8j", 0.2365, 0.332, 0.7057]], "relaxed_in": "r²SCAN+rVV10", "starting_structure": "a calculated one from the Alexandria database"}, "ground_state": {"method": "r²SCAN+rVV10", "program": "dft", "energy_above_hull_meV_per_atom": 1, "magnetic_order": "antiferromagnetic"}, "notes_on_the_results": {"notes": ["In the calculated order, spins are opposed in 2/3 of the U–U pairs at 7.97 Å and in all at 8.85 Å. The real crystal's pattern can be another.", "It isn't an altermagnet, since a translation takes one spin's atoms to the other's, which makes the two spins' bands the same at every k-point. None of the orders that were searched is one."]}}